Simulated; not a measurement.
{"formula": "Ag5In2F12", "space_group": "C2/m", "property": "altermagnetism and spin splitting", "method": {"name": "r²SCAN", "program": "dft", "known_error": "Its classing of a given order agreed with a second analysis for all 137 antiferromagnets in our tests, so it is as sure as the calculated order and structure."}, "notes": ["The remaining notes are on the crystal's structure and ground state.", "r²SCAN can choose the wrong magnetic order, or give one to a crystal that really has none."], "caution": "The crystal's structure or ground state is in some doubt; see the notes after the results.", "structure": {"cell": {"a": 10.137, "b": 6.574, "c": 8.71, "beta": 91.14}, "sites": [["Ag", "2a", 0, 0, 0], ["Ag", "4i", 0.3254, 0, 0.1218], ["Ag", "4i", 0.2513, 0, 0.8105], ["In", "4h", 0, 0.2463, 0.5], ["F", "4i", 0.1087, 0, 0.4132], ["F", "4i", 0.395, 0, 0.5866], ["F", "8j", 0.1281, 0.2361, 0.0799], ["F", "8j", 0.117, 0.2467, 0.6931]], "relaxed_in": "r²SCAN", "starting_structure": "a calculated one from the Alexandria database"}, "values": {"is_altermagnet": false, "largest_spin_moment_within_a_sphere_μB": 0.37}, "ground_state": {"method": "r²SCAN", "program": "dft", "energy_above_hull_meV_per_atom": 61, "magnetic_order": "antiferromagnetic"}, "notes_on_the_results": {"notes": ["In the calculated order, spins are opposed in half of the Ag1–Ag1 pairs at 6.04 Å and in all at 6.57 Å. An element's sites are numbered as they come in the structure. The real crystal's pattern can be another.", "It isn't an altermagnet, since a translation takes one spin's atoms to the other's, which makes the two spins' bands the same at every k-point. None of the orders that were searched is one.", "The remaining notes are on the crystal's structure and ground state.", "The crystal's relaxation moved far from the starting structure.", "Without a U, the gap in r²SCAN of a compound with moments on an open d shell can be several times too narrow."]}}